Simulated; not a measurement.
{"formula": "(C4N2S6F4)(AsF6)2", "space_group": "P-1", "property": "band gap", "method": {"name": "HSE06, without phonons or spin–orbit coupling, but for the values that name the coupling", "program": "dft", "known_error": ""}, "notes": ["Coordinates of k are in the reciprocal axes of the conventional cell."], "values": {"band_gap_eV": 1.23, "gap_type": "direct", "valence_top_at": "zone-boundary point k = (0.5, 0, −0.5)", "conduction_bottom_at": "zone-boundary point k = (0.5, 0, −0.5)", "least_direct_gap_eV": 1.23, "band_gap_with_spin_orbit_eV": 1.23}, "structure": {"cell": {"a": 6.52, "b": 7.329, "c": 9.435, "alpha": 102.79, "beta": 97.33, "gamma": 106.64}, "sites": [["C", "2i", 0.0129, 0.311, 0.3229], ["C", "2i", 0.0536, 0.6147, 0.5317], ["As", "2i", 0.4517, 0.2077, 0.7716], ["N", "2i", 0.0733, 0.6625, 0.7974], ["S", "2i", -0.0001, 0.2682, 0.0492], ["S", "2i", 0.2132, 0.1981, 0.3336], ["S", "2i", 0.2527, 0.1634, 0.1197], ["F", "2i", -0.0141, 0.7002, 0.4313], ["F", "2i", 0.2097, 0.2222, 0.8298], ["F", "2i", 0.2713, 0.6556, 0.5523], ["F", "2i", 0.2963, 0.0518, 0.6026], ["F", "2i", 0.3094, 0.8142, 0.281], ["F", "2i", 0.4248, 1.0022, 0.8424], ["F", "2i", 0.3965, 0.6402, 0.0558], ["F", "2i", 0.4737, 0.4109, 0.7031]], "relaxed_in": "r²SCAN+rVV10", "starting_structure": "a measured one from the Crystallography Open Database"}, "ground_state": {"method": "r²SCAN+rVV10", "program": "dft", "energy_above_hull_meV_per_atom": 122, "band_gap_eV": 0.93, "magnetic_order": "none"}, "notes_on_the_results": {"notes": ["Spin–orbit coupling doesn't change the gap in r²SCAN on this structure, and so is taken not to change HSE06's.", "The remaining notes are on the crystal's structure and ground state.", "Its volume ends 6% smaller than in the measured structure from which it began. The calculation leaves out thermal and zero-point expansion."]}, "run_times": {"this_property": ["HSE06 single point with band energies (30 atoms, 48 k-points, bands at 6 k-points): 47 s on 32 vCPUs (Intel Xeon).", "r²SCAN single point, 2 runs (30 atoms): 23 s (36 k-points) and 28 s (120 k-points) on 16 vCPUs (Intel Xeon).", "r²SCAN single point with band energies, 2 runs (30 atoms, 60 k-points): 28 s (bands at 59 k-points) and 33 s (bands at 189 k-points) on 16 vCPUs (Intel Xeon).", "r²SCAN+SOC single point with band energies (30 atoms, 48 k-points, with a search for the band edges over many further k-points): 51 s on 16 vCPUs (Intel Xeon).", "Together these used 69 vCPU-minutes.", "Of these, the runs added for a study of the band edges with spin–orbit coupling (methods run: r²SCAN, r²SCAN+SOC) used 43 vCPU-minutes.", "A calculation may also rest on runs that weren't added for it."]}}